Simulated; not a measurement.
{"formula": "Rb3VO3S", "space_group": "R3c", "property": "refractive index and optical absorption", "method": {"name": "r²SCAN+rVV10 by independent particles, moved to HSE06's gap, without excitons, local fields, phonons or spin–orbit coupling", "program": "dft", "known_error": "In our tests on 54 crystals with direct gaps over 1.2 eV, it missed the refractive index measured below the gap by 3% on average, while Abbe numbers were about a quarter too high, and absorption near the edge was often only half the measured."}, "notes": ["The onsets share the error of HSE06's gap. In our tests on 35 oxides of early transition metals to which it gave over 4 eV, HSE06's gap was always wider than the measured one, mostly an edge of absorption, by 1.0 eV on average.", "The remaining notes are on the crystal's structure and ground state.", "In a chromate or an alkali metal's vanadate, the gap in r²SCAN+rVV10 can be too wide, as four were by 15 to 23% in our tests."], "values": {"refractive_index_at_long_wavelengths": 1.79, "electronic_permittivity": 3.2, "refractive_index_at_589_nm": 1.84, "refractive_index_at_589_nm_by_polarisation": {"across c": 1.81, "along c": 1.89}, "birefringence_at_long_wavelengths": 0.054, "birefringence_at_589_nm": 0.08, "abbe_number": 23, "onset_of_direct_absorption_at_1_per_μm_eV": 4.53, "onset_above_band_gap_eV": 0.01, "onset_of_direct_absorption_at_10_per_μm_eV": 4.66, "direct_absorption_at_589_nm_per_μm": 0, "efficiency_of_an_ideal_solar_cell_0.5_μm_thick_by_direct_absorption_percent": 0.0}, "structure": {"cell": {"a": 9.67, "c": 14.05}, "sites": [["Rb", "18b", 0.0011, 0.3037, 0], ["V", "6a", 0, 0, 0.2159], ["O", "18b", 0.1708, 0.0108, 0.1777], ["S", "6a", 0, 0, 0.3763]], "relaxed_in": "r²SCAN+rVV10", "starting_structure": "a calculated one, made by putting other elements into a structure from the Materials Project or the Crystallography Open Database and relaxing it with the learned potential PET-OMat"}, "ground_state": {"method": "r²SCAN+rVV10", "program": "dft", "energy_above_hull_meV_per_atom": 22, "magnetic_order": "none"}, "notes_on_the_results": {"notes": ["Every transition is moved up by 0.95 eV, which makes the least direct gap 4.53 eV, as in HSE06. That is also its band gap.", "The transition across r²SCAN+rVV10's least direct gap, at Γ, is weak: its Kane energy 2|p|²/m is 0.09 eV, as a mean over polarisations (0.01 across c and 0.26 along c). Several states lie at each end, and the Kane energy is summed over those at one end. The first transition at that point whose mean Kane energy is 1 eV or more lies 0.21 eV higher.", "The polarisations' onsets lie close together: their spread, from where one reaches 1 per μm to where all do, is 0.06 eV.", "Up to 12 eV, the mean ε₂, smoothed by 0.1 eV, has 9 peaks, of which the lowest in energy and the most prominent are 5.7 at 4.8 eV, 7.2 at 6.6 eV, 3.9 at 7.3 eV and 3.6 at 8.6 eV.", "The remaining notes are on the crystal's structure and ground state.", "The crystal lies 22 meV per atom above another structure of this formula, one built by analogy with a form of K₃VO₃S, in space group P2_1/m."]}, "run_times": {"this_property": ["HSE06 single point with band energies (16 atoms, 3×3×3 k-mesh, bands at 3 k-points): 49 s on 16 vCPUs (Intel Xeon).", "r²SCAN+rVV10 single point with independent-particle optics (16 atoms, 50 k-points, 144 bands, k·p interpolation between the k-points): 72 s on 4 vCPUs (Intel Xeon).", "r²SCAN+rVV10 single point with independent-particle optics (16 atoms, 50 k-points, 1 k-point for the optics, 46 empty bands): 52 s on 4 vCPUs (Intel Xeon).", "Together these used 21 vCPU-minutes."]}}